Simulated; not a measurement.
{"guest": "F", "face": "RuAl(100)", "about": "F on the face and between the atoms under it. That bears on whether it gathers at the face of a growing film of RuAl, or is buried in it. The face was cut from the crystal with a = 2.99 Å, with Al outermost.", "coverage": "4 F atoms in the cell, or 5.6 on each nm². One goes under the face while the others stay on their sites.", "method": "Plane-wave PAW DFT in VASP 6.6.1, with its usual datasets at 450 eV. rev-vdW-DF2 made the structures, from the proposals of the learned potential PET-MAD. RPBE, BEEF-vdW and r²SCAN+rVV10 are single points on those, with all lengths scaled to each one's own lattice. The face is an ideal one, in a small cell with no other defect, and energies are electronic unless they say otherwise. The slab is Al40Ru32, 11.8 Å thick with its lowest 24 atoms held, in a cell of 0.72 nm² by 25.5 Å. Its k-mesh is 3×3 for structures and 4×4 shifted for energies, which are extrapolated from a Gaussian smearing of 0.2 eV, and have a dipole correction. The slab's runs have no spin, and each state was tested for a magnet from one start in rev-vdW-DF2. Against rev-vdW-DF2's, lengths are +1.0% in RPBE, +0.6% in BEEF-vdW, -0.4% in r²SCAN+rVV10. A depth is measured from the surface that a ball of radius 4 Å traces as it rolls over the film's nuclei. An atom is on the face where that is negative, shallow down to 2.15 Å, and deep from there to 4.3 Å.", "search": "PET-MAD relaxed 64 layers on the lone atom's sites, and DFT 3 of them. The layer is the lowest whose atoms all stay apart and on the face. The atom that goes under is PET-MAD's most weakly bound, among those whose removal moves no other by over 0.9 Å, if there are any. PET-MAD relaxed 182 starts of that atom, on the face and under it, and found 29 minima that leave the other atoms on their sites. DFT relaxed the lowest few of each zone, and also started in up to three shallow holes where PET-MAD has no minimum. A zone's state is the lowest that ended there. Any structure in which whole planes of the film had slid was set aside, even if lower, since these values are for the unfaulted film. PET-MAD then tried 96 bands between near minima, and 48 pushes of the atom. A top is the highest saddle that DFT converged on the lowest route that was found between two states, and was followed down on both sides. A route may begin at any site on the face whose depth is less than −0.8 Å, since moves along the face are taken to be easier. A lower state or route may exist, and a hop this near the face needn't have the bulk's barrier. Last, as a test, each buried state with a film atom over 0.6 Å off its clean site was shaken at random, by about 0.08 Å an atom, and relaxed again. One such shake can miss an unstable state.", "known_errors": ["Our check against measurements, mostly quoted ones, had only lone atoms in pure metals, with no halogen and only two on a lattice site. It added the interstitials' zero-point energies. For the deepest H's energy against the enthalpy of solution in the bulk, in 14 cases (H), rev-vdW-DF2 was off by a mean 0.11 eV (24% of their mean size), and by 21% in the changes between them, which met our mark. The first figure is 42% in RPBE, 52% in BEEF-vdW and 23% in r²SCAN+rVV10. For the face's state against the deepest, beside the enthalpy of segregation, in 15 cases (C, S, Si and H), rev-vdW-DF2 was off by a mean 0.29 eV (23% of their mean size), and by 56% in the changes between them, which missed our mark. The first figure is 25% in RPBE, 25% in BEEF-vdW and 30% in r²SCAN+rVV10. Those on a lattice site were off by 0.70 eV (50%) and 0.75 eV (79%), against measurements that we had marked beforehand as weak.", "For the barriers against measured ones, most of which are of diffusion in the bulk and were set beside the inner hop's, in 15 cases (C, H, N and O), rev-vdW-DF2 was off by a mean 0.24 eV (18% of their mean size), and by 34% in the changes between them, which missed our mark. The first figure is 17% in RPBE, 19% in BEEF-vdW and 19% in r²SCAN+rVV10.", "In random samples, the differences between a case's states and tops moved by a mean 0.01 eV (1% of their mean size) and at most 0.10 eV, in 174 cases, with two more k-points each way in rev-vdW-DF2. Lone atoms' formation energies then moved by a mean 0.01 eV (1% of their mean size) and at most 0.14 eV, in 171 cases. The Bader charges' grid wasn't tested.", "Our DFT code, a second code with its own datasets, differed on the energies between states and tops by a mean 0.02 eV (1% of their mean size) and at most 0.14 eV, in 122 cases, and in r²SCAN+rVV10 by a mean 0.02 eV (1% of their mean size) and at most 0.15 eV, in 122 cases. It didn't repeat the formation energies.", "On lattice sites, a larger slab moved those differences in rev-vdW-DF2 by a mean 0.11 eV (13% of their mean size) and at most 0.53 eV, in 18 cases, and the formation energies by a mean 0.09 eV (5% of their mean size) and at most 0.59 eV, in 20 cases.", "Between the atoms, a larger slab moved those differences in rev-vdW-DF2 by a mean 0.08 eV (4% of their mean size) and at most 0.37 eV, in 9 cases, and the formation energies by a mean 0.05 eV (4% of their mean size) and at most 0.20 eV, in 9 cases.", "With three times the starts, on the same potential, 1 of 119 states and 1 of 15 tops were new or over 0.05 eV lower."], "states": {"on the face": {"mean_formation_energy_eV": {"from": "HF less ½ H2, in the gas", "rev-vdW-DF2": -1.9, "RPBE": -1.69, "BEEF-vdW": -1.95, "r²SCAN+rVV10": -1.96, "range": "0.27 eV, 14% of their mean size", "signs": "agree"}, "in_rev-vdW-DF2": {"depth_Å": -1.7, "height_over_the_clean_face's_outermost_atoms_Å": 1.88, "nearest_neighbours_Å": {"Al": [1.7]}, "nearest_other_guest_Å": 4.23, "bader_charge_e": -0.86, "largest_move_of_a_film_atom_Å": 0.19, "strain_energy_of_the_film_without_its_guests_on_the_structures_mesh_eV": 0.57, "wavenumbers_cm-1": "111i 91i 571", "it_and_its_neighbours_Å": "F 0.00 0.00 1.88; Al 0.00 0.00 0.18; F 4.23 -4.23 1.88; F 0.00 4.23 1.88; F -4.23 0.00 1.88"}}, "shallow": {"energy_over_that_on_the_face_eV": {"rev-vdW-DF2": 4.97, "RPBE": 5.23, "BEEF-vdW": 5.13, "r²SCAN+rVV10": 5.11, "range": "0.26 eV, 5% of their mean size", "signs": "agree"}, "in_rev-vdW-DF2": {"depth_Å": 2.12, "height_over_the_clean_face's_outermost_atoms_Å": -2.42, "nearest_neighbours_Å": {"Al": [1.88, 1.88], "Ru": [2.15, 2.28]}, "nearest_other_guest_Å": 5.75, "bader_charge_e": -0.95, "largest_move_of_a_film_atom_Å": 0.64, "strain_energy_of_the_film_without_its_guests_on_the_structures_mesh_eV": 2.32, "wavenumbers_cm-1": "205 367 372", "it_and_its_neighbours_Å": "F 0.00 0.00 -2.42; Al -1.62 -0.84 -2.86; Al 0.84 1.63 -2.85; Ru 0.86 -0.90 -0.66; Ru 0.73 -0.72 -4.45; F -3.52 -2.83 1.94; F 0.69 -3.42 2.15; F -3.53 1.39 1.98"}}, "deep": {"energy_over_that_on_the_face_eV": {"rev-vdW-DF2": 4.96, "RPBE": 5.2, "BEEF-vdW": 5.09, "r²SCAN+rVV10": 5.02, "range": "0.24 eV, 5% of their mean size", "signs": "agree"}, "in_rev-vdW-DF2": {"depth_Å": 2.17, "height_over_the_clean_face's_outermost_atoms_Å": -2.33, "nearest_neighbours_Å": {"Al": [1.86, 1.87], "Ru": [2.15, 2.2]}, "nearest_other_guest_Å": 4.68, "bader_charge_e": -0.95, "largest_move_of_a_film_atom_Å": 0.43, "strain_energy_of_the_film_without_its_guests_on_the_structures_mesh_eV": 2.53, "wavenumbers_cm-1": "268 329 406", "it_and_its_neighbours_Å": "F 0.00 0.00 -2.33; Al 1.16 1.36 -2.84; Al -1.36 -1.17 -2.88; Ru 1.11 -1.13 -0.88; Ru -1.24 1.22 -0.99; F 1.05 1.25 2.06; F -3.43 1.12 2.05; F 0.94 -3.39 2.10"}}}, "barriers": {"rates": "By transition-state theory for one atom, at kT/h over the highest in free energy of the top and the two states, with no tunnelling or count of equivalent paths. Only that atom vibrates, harmonically and as in rev-vdW-DF2, with modes under 50 cm⁻¹ raised to that. At a top it has the two modes across its own motion.", "°C": [200, 300, 400], "from the face to the shallow state": "Unknown, which doesn't show that it's high. The search with the potential found no route.", "from the shallow state to the deep state": {"route": "PET-MAD's route has 8 saddles, of which DFT tried the highest 4. DFT tried the tops of 3 routes.", "methods_in_which_the_top_lies_under_a_state_so_that_the_barrier_is_only_the_rise": ["r²SCAN+rVV10"], "inward": {"no_single_barrier_or_rate": "On PET-MAD the route passes a minimum 0.4 eV under this state, at a depth of 2.1 Å, from which it has to climb 0.5 eV. If it is that deep, it would hold the atom, and the top's height wouldn't give the time that this way takes.", "top_over_this_state_eV": {"rev-vdW-DF2": 0.01, "RPBE": 0.13, "BEEF-vdW": 0.08, "r²SCAN+rVV10": -0.03, "range": "0.16 eV, of values near zero"}}, "outward": {"no_single_barrier_or_rate": "On PET-MAD the route passes a minimum 0.5 eV under this state, at a depth of 2.1 Å, from which it has to climb 0.4 eV. If it is that deep, it would hold the atom, and the top's height wouldn't give the time that this way takes.", "top_over_this_state_eV": {"rev-vdW-DF2": 0.01, "RPBE": 0.17, "BEEF-vdW": 0.12, "r²SCAN+rVV10": 0.06, "range": "0.16 eV, of values near zero"}}, "top_in_rev-vdW-DF2": {"depth_Å": 2.01, "height_over_the_clean_face's_outermost_atoms_Å": -2.22, "nearest_neighbours_Å": {"Al": [1.86, 1.87], "Ru": [2.16, 2.2]}, "nearest_other_guest_Å": 4.81, "bader_charge_e": -0.94, "largest_move_of_a_film_atom_Å": 0.57, "strain_energy_of_the_film_without_its_guests_on_the_structures_mesh_eV": 2.7, "wavenumbers_cm-1": "267 392", "it_and_its_neighbours_Å": "F 0.00 0.00 -2.22; Al 1.16 1.29 -2.90; Al -1.32 -1.15 -2.90; Ru 1.08 -1.11 -0.71; Ru -1.19 1.24 -0.85; F 1.79 1.97 1.78; F -3.53 0.97 2.07; F -0.12 -4.18 1.65"}, "minima_on_its_two_sides_in_rev-vdW-DF2": {"outer": {"is": "with a further guest on another site", "depth_Å": 1.98, "eV_against_the_top_on_the_structures_mesh": -0.06}, "inner": {"is": "with a further guest on another site", "depth_Å": 2.04, "eV_against_the_top_on_the_structures_mesh": -0.13}}}}, "doubts": ["Some of these results are doubtful; see the notes after them."], "notes_on_the_results": {"doubts": ["The shallow and deep states lie at nearly one depth, on either side of the zones' boundary.", "The state on the face has an imaginary mode, of 111i cm⁻¹, so a lower structure may lie near.", "The shallow state isn't the lowest that was found. A structure with a further guest on another site lies 0.08 eV lower, in rev-vdW-DF2 on the structures' mesh, and such structures weren't sought for themselves.", "The top before the deep state is mainly a motion of other atoms than the one that goes in, so its prefactors are rough."]}, "run_times": ["rev-vdW-DF2 single points on a crystal at several volumes in VASP (2 atoms): 379 s on 16 vCPUs (AMD EPYC).", "RPBE single points on a crystal at several volumes in VASP (2 atoms): 29 s on 16 vCPUs (AMD EPYC).", "BEEF-vdW single points on a crystal at several volumes in VASP (2 atoms): 378 s on 16 vCPUs (AMD EPYC).", "r²SCAN+rVV10 single points on a crystal at several volumes in VASP (2 atoms): 96 s on 16 vCPUs (AMD EPYC).", "a search with the learned potential PET-MAD, 8 runs (72 to 76 atoms): 18 to 2,562 s each on 16 vCPUs (AMD EPYC, Intel Xeon).", "rev-vdW-DF2 relaxation of a slab in VASP, with the learned potential PET-MAD choosing the steps, 22 runs (72 to 76 atoms): 610 to 3,569 s each on 16 vCPUs (AMD EPYC, Intel Xeon).", "rev-vdW-DF2 single point on a slab in VASP, with Bader's charges by critic2, 11 runs (72 to 76 atoms): 721 to 1,460 s each on 16 vCPUs (AMD EPYC, Intel Xeon).", "RPBE, BEEF-vdW and r²SCAN+rVV10 single points on a slab in VASP, 5 runs (72 to 76 atoms): 2,734 to 5,068 s each on 16 vCPUs (AMD EPYC, Intel Xeon).", "rev-vdW-DF2 test for spin in VASP (72 atoms): 2,073 s on 16 vCPUs (AMD EPYC).", "rev-vdW-DF2 test for spin, force constants of a guest, and single point without it in VASP, 5 runs (76 atoms): 2,436 to 4,061 s each on 16 vCPUs (AMD EPYC).", "rev-vdW-DF2 search for a saddle in VASP, with the learned potential PET-MAD choosing the steps, 7 runs (76 atoms): 1,384 to 3,833 s each on 16 vCPUs (AMD EPYC, Intel Xeon).", "rev-vdW-DF2 relaxations from a saddle's two sides in VASP, with the learned potential PET-MAD choosing the steps, 3 runs (76 atoms): 2,681 to 9,330 s each on 16 vCPUs (AMD EPYC, Intel Xeon).", "rev-vdW-DF2 band between two minima in VASP, with the learned potential PET-MAD choosing the steps (76 atoms): 5,146 s on 32 vCPUs (AMD EPYC).", "rev-vdW-DF2 relaxation of a molecule, and its single points in four functionals, in VASP, 2 runs (2 atoms): 132 to 278 s each on 16 vCPUs (AMD EPYC, Intel Xeon)."]}